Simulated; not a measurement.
{"formula": "MgCd3O4", "space_group": "P-43m", "property": "point defect", "of": {"defect": "Li on Mg's site"}, "method": {"name": "r²SCAN supercell at one k-point, searched from several starting structures in PBEsol, relaxed in VASP, given its energies by single points in our DFT code, corrected for its size, and set against HSE06's band edges", "program": "VASP 6.6.1 for the supercells' structures, with our DFT code for their energies, our DFT code for the band edges and the permittivity, and pydefect 0.10.1 for the correction", "known_error": "Twenty-four acceptors' levels were 0.26 eV from measured ones on average, and mostly too deep, and localised holes were up to 0.8 eV too deep; formation energies were 0.5 eV off for Schottky and Frenkel pairs, nearly all in halides, and a like calculation of neutral oxygen vacancies was 0.8 eV off. All those tests but the oxygen vacancies' had VASP's energies for the supercells, and not our DFT code's. The cells weren't relaxed again in our DFT code, which would usually change the energies only slightly."}, "notes": ["The remaining notes are on the crystal's structure and ground state.", "The gap of an oxide of Zn, Cd, In or tetravalent Sn in r²SCAN is often half the real one."], "caution": "Some of these results are doubtful; see the notes after them.", "structure": {"cell": {"a": 4.938}, "sites": [["Mg", "1a", 0, 0, 0], ["Cd", "3c", 0, 0.5, 0.5], ["O", "4e", 0.2315, 0.2315, 0.2315]], "relaxed_in": "r²SCAN", "starting_structure": "a calculated one from the Alexandria database"}, "values": {"host_band_gap_eV": 1.83, "stable_charges": [1, 0, -1], "further_charges_may_be_stable": true, "transition_levels": [{"charges": "+1/0", "above_valence_band_eV": null, "below_conduction_band_eV": null}, {"charges": "0/-1", "above_valence_band_eV": null, "below_conduction_band_eV": null}], "formation_energy_with_fermi_level_at_valence_band_top_eV": {"+1": null, "0": 1.79, "-1": 2.39}, "formation_energy_with_fermi_level_in_mid_gap_eV": 1.48, "growth_for_these_energies": {"favours_the_defect": "most", "chemical_potentials_from_elements_at_0_K_eV": {"Li": -2.43, "Mg": -4.85}, "in_equilibrium_with": ["the phases into which the crystal would decompose, in its place", "O₂ gas at 1000 K and 1 bar", "solid CdO from the Materials Project", "solid MgO from the Materials Project", "solid Li₂CdO₂ from OQMD"]}, "unpaired_electrons": {"+1": null, "0": 1, "-1": 0}}, "ground_state": {"method": "r²SCAN", "program": "our DFT code", "energy_above_hull_meV_per_atom": 110, "magnetic_order": "none"}, "notes_on_the_results": {"notes": ["Charges from +3 to −1 were calculated, in a supercell of 64 atoms whose images lie 9.9 Å apart. There, at one mean-value k-point, away from Γ, VASP relaxed 16 defect structures with PBEsol, and then, with r²SCAN, the best at each charge that the defect held. A relaxation stops, often at its first step in the second functional, once it is predicted to gain under 4 meV more in the first or 8 meV in the second, and that gain is counted. One that runs out of steps may have up to 50 meV left. The size correction (after Kumagai and Oba) uses a static permittivity of 9.4.", "Aligned by the mean electrostatic potential, HSE06's valence-band top lies 0.70 eV below r²SCAN's, and its conduction-band bottom 0.27 eV above r²SCAN's, whose gap is 0.85 eV with the supercell's settings. Unless it is said below, a deep level stays put while those edges move, so its depth changes by that edge's shift.", "The formation energies and levels are from single points in our DFT code with r²SCAN, at the same k-point, on the structures that VASP relaxed: the perfect cell's and the defect's at charges of +3, +2, +1, 0 and −1, and also as the trapped hole distorts it. The elements' energies are our DFT code's too, as the chemical potentials are. The structures, the spins, the orbitals that decide which states count and the relaxation that follows a capture are VASP's. So are r²SCAN's own gap and band edges above.", "At the level (0/−1) the hole is localised on a single O (one with 3 Cd and 1 Li neighbours), though it is at the point of spreading. Its energy is taken from the orbital that it empties, in the distorted cell with that orbital filled, since r²SCAN would spread it out, and moves with the valence-band top from r²SCAN to HSE06. In our tests holes that spread this far over their neighbours came out 0.2 to 0.3 eV too deep in a cell of the usual size.", "At a charge of −1, it has 4 O at 2.00 Å, where Mg had 4 O at 1.98 Å. At a charge of +1, it has 4 O at 1.89 to 1.95 Å, where Mg had 4 O at 1.98 Å, and lies 0.4 Å off the site, and 2 O atoms have moved 0.9 Å off their sites, and two O have formed a bond of 1.51 Å. At a charge of 0 the defect has the localised hole. 49% of its orbital is on one O, with 6% on one Cd nearby. The O's bond to Li, of 2.01 Å, lengthens by 0.23 Å, and its 3 bonds to Cd, of 2.16 Å, lengthen by between 0.03 and 0.08 Å.", "These energies put the crystal 110 meV per atom above its competing phases of other formulas, so it is taken as level with them, which narrows the chemical potentials' range or fixes them.", "The following capture's numbers are only for information, and aren't settled, since the carrier is loosely trapped, and in GaN such a one's emission came out 0.8 eV too low. At a charge of 0 the defect can capture an electron from the conduction-band bottom, which frees 1.23 eV. The atoms then move, by 2.6 amu^½ Å in mass-weighted distance, and give 0.51 eV to phonons, so the emission peaks at 0.72 eV. Of that relaxation, 0.19 eV is the correction for the cell's size, mostly for the ions' polarisation beyond it. The motion and its forces are only those within the cell. By the forces that set off that motion, the phonons' mean energy is 46 meV, and so the Huang–Rhys factor is 11. That makes the band 0.36 eV wide at half its height in the cold, and 0.43 eV at 300 K. The two states' parabolas cross 0.26 eV up, which is the classical barrier to capture without light. Any error in HSE06's gap passes into these energies.", "A state at a charge of +2 isn't counted, since this method can't put a further, loosely held hole on the same footing as the trapped first one.", "O₂ is taken as no richer than at 1000 K and 1 bar, and all else is at 0 K. No growth is in equilibrium with so unstable a crystal. Its own atoms' chemical potentials are on average 0.11 eV higher than those that are used, and one element's may be many times that, which would shift the formation energies, but not the levels.", "The charge 0 is stable by only 0.01 eV, which is within this method's error, so it may not be stable at all. This Li has no valence electron left to give once the defect's charge is −1, so at +1 the further holes are on the host's atoms. Only the nearest neighbours are listed, so longer bonds may be left out.", "With two or more holes, this defect may have a lower structure than the search found, since two O atoms can then bond, and not every pair was tried. So the values that this is likeliest to change aren't given, and the others are for the structures that were found.", "The remaining notes are on the crystal's structure and ground state.", "Another structure of this formula, one built by analogy with a form of CaCd₃O₄, in space group Cmmm, lies 49 meV per atom below the crystal."]}, "run_times": {"this_property": ["Our DFT code, r²SCAN single point, 8 runs: from 4 s (8 atoms, 5×5×5 k-mesh) to 2.1 min (64 atoms, 1 k-point, spin-polarised, charged cell) on 4 vCPUs, summing to 8.0 min.", "Our DFT code, HSE06 single point (8 atoms, 128 k-points): 15 s on 16 vCPUs (AMD EPYC).", "Our DFT code, HSE06 single point with band energies (8 atoms, 128 k-points, bands at 1 k-point): 24 s on 16 vCPUs (AMD EPYC).", "Our DFT code, r²SCAN single point with band energies (8 atoms, 256 k-points, bands at 4 k-points): 8 s on 4 vCPUs (AMD EPYC).", "Our DFT code, r²SCAN DFPT Γ-point phonons, permittivity and Born charges with their ground state (8 atoms, 256 k-points, further k-points of its own for the field's response): 47 s on 16 vCPUs (AMD EPYC).", "pydefect, finite-size charge corrections, 21 runs: 2 to 4 s each on 4 vCPUs, summing to 46 s.", "Our DFT code, r²SCAN single point with band energies (8 atoms, 256 k-points, bands at 18 k-points): 11 s on 4 vCPUs (Intel Xeon).", "Its runs, timed or not, include those on the perfect crystal, and any on an element, but not those behind its hull of competing phases."]}}